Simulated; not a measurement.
{"formula": "Ce7Ni3", "space_group": "P6_3mc", "property": "orbital make-up of the electronic states", "method": {"name": "r²SCAN, with Löwdin's projections of the states", "program": "our DFT code", "known_error": "In our tests on 61 crystals, our DFT code and VASP agreed within 0.05 eV on a centre and 1 point on a share nine times in ten, but another choice of orbitals often changes a share by 10 to 60% of itself, and typically moves a centre by 0.1 eV, or by 0.3 for an early metal's d and 0.7 for a metal's p."}, "notes": ["Our DFT code projects the states on free atoms' orbitals, made orthogonal by Löwdin's method, and our own script averages over energy, so counts and shares are approximate.", "A shell's centre is the mean energy of the middle 80% of its filled states, over all its element's atoms, and its marks are the means around their 10% and 90% points. Its count includes its share of the bonds, so a formally empty shell has one too.", "Energies are from the Fermi level, and states are counted down to −12 eV, or −17 for Ce 5d. A shell may have gaps between its marks, so its centre is a mean and needn't be a level. Weight in a distant band can pull a mark far out, and the centre too.", "Densities of states are of both spins, and are converged to about 5%, except beside narrow peaks and in dips. Those at the Fermi level are averaged over about 0.1 eV, so beside a steep edge they take in its tail.", "The rest of the states lies in shells that aren't named, such as most elements' outer s, or in no orbital, as between the atoms. Most metals' empty p shells aren't projected on, so their neighbours' counts and shares take in part of that weight.", "The d shell of Ce is wide enough to take in part of the neighbours' states, so its weight in the filled states and at the Fermi level can be too high.", "These states are calculated without spin–orbit coupling, which would split Ce 4f.", "The remaining notes are on the crystal's structure and ground state.", "r²SCAN leaves the 4f electron of trivalent Ce at the Fermi level, which can make an insulator a metal. A partly filled 4f shell has several states in r²SCAN, and a calculation can end in one that is up to 0.1 eV per atom above the lowest.", "r²SCAN can give a metal moments that are too large, or that the real one lacks, and can choose the wrong order."], "caution": "The crystal's structure or ground state is in some doubt; see the notes after the results.", "structure": {"cell": {"a": 9.641, "c": 6.128}, "sites": [["Ce", "2b", "1/3", "2/3", 0], ["Ce", "6c", 0.1269, 0.8731, 0.2053], ["Ce", "6c", 0.4585, 0.5415, 0.4918], ["Ni", "6c", 0.1865, 0.8135, 0.7433]], "relaxed_in": "r²SCAN", "starting_structure": "a calculated one from the Materials Project"}, "values": {"filled_shells": {"Ce 5d": {"electrons_per_atom": 2.4, "centre_eV": -1.53, "lower_mark_eV": -3.1, "upper_mark_eV": -0.3}, "Ce 4f": {"electrons_per_atom": 1.1, "centre_eV": -0.42, "lower_mark_eV": -1.8, "upper_mark_eV": -0.1}, "Ni 3d": {"electrons_per_atom": 8.8, "centre_eV": -2.31, "lower_mark_eV": -2.7, "upper_mark_eV": -1.7}}, "states_at_the_fermi_level_per_eV_per_atom": 1.92, "mean_states_per_eV_per_atom_in_ranges_from_the_fermi_level": {"−1.5 to 0 eV": 1.35, "−0.3 to 0 eV": 2.09, "0 to 0.3 eV": 1.75, "0 to 1.5 eV": 5.4}, "shares_at_the_fermi_level_percent": {"Ce 4f": 64, "Ce 5d": 26, "Ni 3d": 4, "the rest": 6}, "states_at_the_fermi_level_per_eV_per_atom_of_its_element": {"Ce 5d": 0.71, "Ce 4f": 1.74, "Ni 3d": 0.26}}, "ground_state": {"method": "r²SCAN", "program": "our DFT code", "energy_above_hull_meV_per_atom": 96, "magnetic_order": "antiferromagnetic", "kind_of_order_is_decided_in_this_method": false}, "notes_on_the_results": {"notes": ["Within 1.5 eV of the Fermi level the density of states, per eV and atom and averaged over about 0.1 eV, is highest (8.17) at +1.20 eV. Within 1.5 eV of the Fermi level it is lowest (0.69) at the lower end of that range.", "The remaining notes are on the crystal's structure and ground state.", "The magnetic order is undecided, since the lowest states are too close to rank with confidence."]}, "run_times": {"this_property": ["Our DFT code, r²SCAN single point with density of states, with its SCF unconverged (20 atoms, 150 k-points, 704-point k-mesh for the density of states, spin-polarised): 11 min on 16 vCPUs (Intel Xeon).", "Our DFT code, r²SCAN single point with density of states (20 atoms, 150 k-points, 704-point k-mesh for the density of states, spin-polarised): 29 min on 32 vCPUs (Intel Xeon).", "Together these used 18 vCPU-hours."]}}